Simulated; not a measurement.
{"material": "LaB₆ on Si(111)", "family": "metallic compounds on silicon and germanium", "design": {"semiconductor": "Si", "face": "(111)", "contact": "LaB6"}, "name": "LaB₆ on Si(111)", "semiconductor": "Si", "semiconductor_face": "(111)", "contact": "LaB6", "contact_structure": "relaxed from COD 2104747", "contact_space_group": "Pm-3m", "spin": "none, so any magnetic order is left out", "terminating_element": null, "segregated_element": null, "method": "Periodic cells of alternating semiconductor and contact, each with two interfaces and its own orientation of the contact, which takes the strain. The learned potential PET-MAD chose each cell's endings and arrangement. Our DFT code then relaxed all but the semiconductor's middle in r²SCAN (PAW, 480 eV). A barrier joins r²SCAN's Fermi level to the bulk's HSE06 band edges through the electrostatic potential in that middle, with spin–orbit coupling in the valence edge. It and the interface energy are means of the cell's two interfaces. The interface energy is against the bulk semiconductor and the strained contact, whose strain energy is the learned potential's, at the chemical potentials given, and against the pure element for any added atoms. A relaxation has settled once its forces are under 0.12 eV/Å and the next step promises under 0.03 eV, or once they are under 0.35 eV/Å and two steps have gained under 0.03 eV.", "check_against_measurements": {"summary": "This method failed its comparison with measurements on such contacts. Against published barriers of 12 compound contacts on Si and Ge, half of them sputtered nitrides and most with one reading, it was 0.30 eV off (root mean square). The difference between two contacts was 0.36 eV off, which is worse than the 0.26 eV of predicting none, and had the right sign in only 7 of 18 pairs that differ by 0.2 eV or more. Three of the nitrides, including the worst miss, had an amorphous layer at the interface, which the calculation lacks, but it fails without them too. SiGe and interface energies are unchecked. So these values are this method's, and aren't known to be a real contact's.", "properties": {}}, "notes": ["every interface is clean and at 0 K; the search lets the outer 3 to 4 Å of each crystal mix, which for a reactive metal can take up most or all of the contact, as that may be only 11 Å thick", "the search is short and can miss the lowest arrangement, and the barriers have no image lowering or band bending", "the k-mesh is shifted to leave out the zone's centre, so states at a band's very edge aren't sampled; a negative barrier means that the Fermi level lies in the band, and its size is rough", "VASP supplied the band edges' small steps from the k-mesh to the true extrema, and the spin–orbit shift"], "electron_barrier_eV": 0.46, "hole_barrier_eV": 0.66, "hse06_band_gap_eV": 1.12, "interface_energy_J_per_m2": 1.74, "values_are": "means over the cells", "cells_without_a_result": 0, "barrier_standard_error_eV": 0.11, "barrier_standard_error_is": "from these cells' scatter", "chemical_potentials_against_the_elements_eV": {"Si": 0.0, "La": -2.2, "B": -0.37}, "cells": [{"contact_face": "(111)", "contact_strains_percent": [0.1, 0.1], "area_angstrom2": 89.7, "formula": "B105La18Si114", "electron_barrier_eV": 0.35, "hole_barrier_eV": 0.77, "interface_energy_J_per_m2": 1.69, "k_mesh": [4, 4, 1], "largest_force_eV_per_angstrom": 0.1, "relaxation_settled": true, "thickest_mixed_layer_angstrom": 0.0, "contact_atoms": 123, "contact_atoms_over_3.6_angstrom_from_the_semiconductors": 79, "structure_from_the_learned_potential": {"lattice_angstrom": [[-1.923, 9.993, 0.0], [-7.693, -6.662, 0.0], [-2.038, -3.347, 39.978]], "species": ["La", "La", "La", "B", "B", "B", "B", "B", "B", "B", "B", "B", "B", "B", "B", "B", "B", "B", "B", "B", "B", "La", "La", "La", "B", "B", "B", "B", "B", "B", "B", "B", "Si", "Si", "Si", "Si", "Si", "Si", "Si", "Si", "Si", "Si", "Si", "Si", "Si", "Si", "Si", "Si", "Si", "Si", "Si", "Si", "Si", "Si", "Si", "Si", "Si", "Si", "Si", "Si", "Si", "Si", "Si", "Si", "Si", "Si", "Si", "Si", "Si", "Si", "Si", "Si", "Si", "Si", "Si", "Si", "Si", "Si", "Si", "Si", "Si", "Si", "Si", "Si", "Si", "Si", "Si", "Si", "Si", "Si", "Si", "Si", "Si", "Si", "Si", "Si", "Si", "Si", "Si", "Si", "Si", "Si", "Si", "Si", "Si", "Si", "Si", "Si", "Si", "Si", "Si", "Si", "Si", "Si", "Si", "Si", "Si", "Si", "Si", "Si", "Si", "Si", "Si", "Si", "Si", "Si", "Si", "Si", "Si", "Si", "Si", "Si", "Si", "Si", "Si", "Si", "Si", "Si", "Si", "Si", "Si", "Si", "Si", "Si", "Si", "Si", "B", "B", "B", "B", "B", "B", "B", "La", "La", "La", "B", "B", "B", "B", "B", "B", "B", "B", "B", "B", "B", "B", "B", "B", "B", "B", "B", "B", "La", "La", "La", "B", "B", "B", "B", "B", "B", "B", "B", "B", "B", "B", "B", "B", "B", "B", "B", "B", "B", "La", "La", "La", "B", "B", "B", "B", "B", "B", "B", "B", "B", "B", "B", "B", "B", "B", "B", "B", "B", "B", "La", "La", "La", "B", "B", "B", "B", "B", "B", "B", "B", "B", "B", "B", "B", "B", "B", "B", "B", "B", "B"], "cartesian_positions_angstrom": [[-5.531, -1.027, -16.412], [-9.357, 3.398, -16.369], [-3.598, 4.518, -16.215], [-6.587, 4.655, -15.965], [-5.828, -4.022, -15.96], [-6.044, 6.314, -15.951], [-3.896, 1.508, -15.928], [-8.562, -0.89, -15.911], [-2.177, 1.866, -15.901], [-2.737, 0.201, -15.9], [-7.985, 0.751, -15.886], [-2.013, 7.118, -15.852], [-7.55, 4.975, -14.519], [-5.821, 5.304, -14.511], [-3.172, 2.207, -14.469], [-5.082, -3.398, -14.475], [-3.701, 0.534, -14.453], [-2.013, 0.89, -14.448], [-7.806, -0.256, -14.44], [-1.832, 6.057, -14.43], [-8.908, 1.062, -14.381], [-8.093, -3.144, -14.098], [-6.037, 2.278, -14.07], [-4.356, 7.728, -14.036], [-8.423, 3.888, -13.776], [-5.357, -1.979, -13.689], [-4.803, -0.43, -13.678], [-6.431, -0.723, -13.66], [-4.594, 4.911, -13.4], [-3.529, 3.474, -13.384], [-2.815, 5.124, -13.363], [-8.747, 2.408, -13.337], [-0.717, 0.434, -13.004], [-5.704, -1.103, -11.637], [-5.523, 5.456, -11.565], [-3.829, 2.445, -11.524], [-2.015, 5.467, -11.483], [-7.86, 2.179, -11.421], [-7.759, -4.563, -11.276], [-1.835, -0.943, -11.255], [-5.643, -3.412, -10.872], [-3.845, 0.157, -10.757], [-7.726, -0.084, -10.756], [-5.831, 3.315, -10.632], [-3.79, 6.702, -10.561], [-1.937, 3.345, -10.484], [-9.556, 3.312, -10.26], [-5.734, -3.337, -8.404], [-7.681, -0.04, -8.342], [-3.869, 0.037, -8.343], [-5.789, 3.314, -8.27], [-3.846, 6.7, -8.22], [-1.912, 3.332, -8.169], [-9.589, 3.327, -7.998], [-3.864, -2.186, -7.502], [-7.645, -2.238, -7.489], [-5.788, 1.098, -7.484], [-3.863, 4.45, -7.47], [-7.648, 4.486, -7.445], [-1.886, 7.724, -7.436], [-1.959, 1.105, -7.436], [-7.693, -2.221, -5.104], [-1.923, 7.773, -5.104], [-5.77, 1.11, -5.104], [-7.693, 4.442, -5.104], [-1.923, 1.11, -5.104], [-3.846, 4.442, -5.104], [-3.846, -2.221, -5.104], [-5.77, -1.11, -4.318], [-7.693, 2.221, -4.318], [-3.846, 2.221, -4.318], [-5.77, 5.552, -4.318], [-7.693, -4.442, -4.318], [-1.923, 5.552, -4.318], [-1.923, -1.11, -4.318], [-5.77, -1.11, -1.963], [-7.693, 2.221, -1.963], [-3.846, 2.221, -1.963], [-5.77, 5.552, -1.963], [-7.693, -4.442, -1.963], [-1.923, 5.552, -1.963], [-1.923, -1.11, -1.963], [-3.846, 0.0, -1.178], [-5.77, 3.331, -1.178], [-1.923, 3.331, -1.178], [-3.846, 6.662, -1.178], [-5.77, -3.331, -1.178], [-7.693, 0.0, -1.178], [-1.923, 9.993, -1.178], [-3.846, 0.0, 1.178], [-5.77, 3.331, 1.178], [-1.923, 3.331, 1.178], [-3.846, 6.662, 1.178], [-5.77, -3.331, 1.178], [-7.693, 0.0, 1.178], [-1.923, 9.993, 1.178], [-1.923, 1.11, 1.963], [-3.846, 4.442, 1.963], [-7.693, -2.221, 1.963], [-1.923, 7.773, 1.963], [-3.846, -2.221, 1.963], [-5.77, 1.11, 1.963], [-7.693, 4.442, 1.963], [-1.923, 1.11, 4.318], [-3.846, 4.442, 4.318], [-7.693, -2.221, 4.318], [-1.923, 7.773, 4.318], [-3.846, -2.221, 4.318], [-5.77, 1.11, 4.318], [-7.693, 4.442, 4.318], [-7.693, -4.442, 5.104], [-1.923, 5.552, 5.104], [-5.77, -1.11, 5.104], [-7.693, 2.221, 5.104], [-1.923, -1.11, 5.104], [-3.846, 2.221, 5.104], [-5.77, 5.552, 5.104], [-1.871, 5.554, 7.437], [-5.784, 5.51, 7.44], [-1.949, -1.061, 7.438], [-7.712, -4.454, 7.464], [-7.7, 2.186, 7.485], [-3.889, 2.208, 7.494], [-5.762, -1.076, 7.501], [-3.831, 6.676, 8.009], [-5.768, -3.325, 8.162], [-1.962, 3.342, 8.207], [-9.619, 3.3, 8.245], [-5.814, 3.313, 8.334], [-3.836, 0.009, 8.386], [-7.69, -0.011, 8.388], [-3.801, 6.683, 10.276], [-5.77, -3.342, 10.475], [-1.938, 3.383, 10.545], [-1.933, 9.94, 10.596], [-5.878, 3.377, 10.741], [-7.738, -0.068, 10.835], [-3.713, 0.013, 10.835], [-3.924, 4.569, 11.265], [-3.76, -2.378, 11.297], [-7.672, -2.384, 11.47], [-7.851, 4.542, 11.479], [-1.73, 1.246, 11.51], [-2.093, 7.701, 11.533], [-5.746, 1.11, 11.603], [-4.474, 6.189, 12.995], [-7.775, -3.323, 13.329], [-0.698, 1.667, 13.338], [-6.633, -4.734, 13.342], [-2.925, 7.315, 13.539], [-4.707, 0.776, 13.61], [-5.721, 2.106, 13.627], [-6.355, 0.575, 13.627], [-3.047, 3.145, 13.969], [-5.237, -2.09, 14.017], [-8.634, 2.446, 14.045], [-3.271, 0.183, 14.289], [-8.152, -1.957, 14.34], [-7.549, -0.317, 14.358], [-1.592, 0.645, 14.362], [-6.037, 3.579, 14.373], [-1.931, -1.107, 14.384], [-5.543, 5.245, 14.395], [-1.603, 6.235, 14.408], [-7.257, 4.877, 14.406], [-3.106, -0.745, 15.764], [-1.394, 5.032, 15.776], [-2.608, 0.94, 15.793], [-7.352, -1.334, 15.816], [-5.302, 4.226, 15.829], [-6.484, 5.536, 15.847], [-1.402, -0.302, 15.854], [-7.001, 3.877, 15.859], [-8.427, 0.007, 15.87], [-7.593, -4.368, 16.184], [-3.713, 6.714, 16.317], [-5.643, 1.171, 16.349], [-6.008, -1.806, 16.795], [-4.038, 3.716, 16.8], [-2.059, 9.316, 16.853], [-4.229, -1.522, 16.778], [-2.34, 4.054, 16.773], [-8.028, 2.981, 16.855], [-4.852, -3.142, 16.816], [-2.9, 2.347, 16.776], [-8.618, 1.323, 16.862], [-4.062, -2.479, 18.241], [-2.108, 3.049, 18.205], [-7.863, 1.978, 18.291], [-5.787, -2.794, 18.244], [-3.834, 2.716, 18.238], [-1.894, 8.311, 18.278], [-5.192, -1.137, 18.223], [-3.261, 4.372, 18.237], [-9.007, 3.31, 18.278], [-2.413, 0.054, 18.712], [-8.204, -1.042, 18.722], [-6.264, 4.514, 18.736], [-0.824, 2.62, 19.206], [-6.582, 1.52, 19.256], [-4.677, 7.061, 19.22], [-6.806, -3.689, 19.227], [-4.86, 1.841, 19.244], [-2.948, 7.398, 19.228], [-7.358, -5.348, 19.232], [-5.441, 0.19, 19.231], [-3.519, 5.73, 19.22], [-6.603, -4.686, 20.662], [-4.679, 0.84, 20.675], [-2.76, 6.399, 20.663], [-0.638, 1.631, 20.654], [-6.393, 0.509, 20.675], [-4.475, 6.065, 20.661], [-7.77, -3.372, 20.658], [-5.815, 2.169, 20.691], [-3.909, 7.723, 20.664], [-4.988, -2.153, 21.169], [-3.069, 3.39, 21.178], [-8.822, 2.288, 21.17], [-3.393, 0.395, 21.647], [-1.469, 5.949, 21.646], [-7.227, 4.858, 21.644], [-1.673, 0.736, 21.634], [-7.433, -0.39, 21.642], [-5.502, 5.176, 21.65], [-2.244, -0.926, 21.644], [-8.025, -2.041, 21.645], [-6.073, 3.519, 21.665], [-1.473, -0.257, 23.069], [-7.235, -1.391, 23.072], [-5.323, 4.196, 23.108], [-3.191, -0.59, 23.088], [-1.284, 4.956, 23.096], [-7.046, 3.863, 23.076], [-2.638, 1.084, 23.073], [-8.381, -0.047, 23.069], [-6.457, 5.519, 23.09]]}, "structure_relaxed_in_r2scan": {"lattice_angstrom": [[-1.923, 9.993, 0.0], [-7.693, -6.662, 0.0], [-2.036, -3.355, 39.952]], "species": ["La", "La", "La", "B", "B", "B", "B", "B", "B", "B", "B", "B", "B", "B", "B", "B", "B", "B", "B", "B", "B", "La", "La", "La", "B", "B", "B", "B", "B", "B", "B", "B", "Si", "Si", "Si", "Si", "Si", "Si", "Si", "Si", "Si", "Si", "Si", "Si", "Si", "Si", "Si", "Si", "Si", "Si", "Si", "Si", "Si", "Si", "Si", "Si", "Si", "Si", "Si", "Si", "Si", "Si", "Si", "Si", "Si", "Si", "Si", "Si", "Si", "Si", "Si", "Si", "Si", "Si", "Si", "Si", "Si", "Si", "Si", "Si", "Si", "Si", "Si", "Si", "Si", "Si", "Si", "Si", "Si", "Si", "Si", "Si", "Si", "Si", "Si", "Si", "Si", "Si", "Si", "Si", "Si", "Si", "Si", "Si", "Si", "Si", "Si", "Si", "Si", "Si", "Si", "Si", "Si", "Si", "Si", "Si", "Si", "Si", "Si", "Si", "Si", "Si", "Si", "Si", "Si", "Si", "Si", "Si", "Si", "Si", "Si", "Si", "Si", "Si", "Si", "Si", "Si", "Si", "Si", "Si", "Si", "Si", "Si", "Si", "Si", "Si", "B", "B", "B", "B", "B", "B", "B", "La", "La", "La", "B", "B", "B", "B", "B", "B", "B", "B", "B", "B", "B", "B", "B", "B", "B", "B", "B", "B", "La", "La", "La", "B", "B", "B", "B", "B", "B", "B", "B", "B", "B", "B", "B", "B", "B", "B", "B", "B", "B", "La", "La", "La", "B", "B", "B", "B", "B", "B", "B", "B", "B", "B", "B", "B", "B", "B", "B", "B", "B", "B", "La", "La", "La", "B", "B", "B", "B", "B", "B", "B", "B", "B", "B", "B", "B", "B", "B", "B", "B", "B", "B"], "cartesian_positions_angstrom": [[-5.542, -1.023, -16.426], [-9.366, 3.426, -16.396], [-3.601, 4.522, -16.288], [-6.602, 4.653, -15.941], [-5.832, -4.006, -15.945], [-6.044, 6.333, -15.955], [-3.916, 1.517, -15.935], [-8.56, -0.888, -15.923], [-2.185, 1.88, -15.908], [-2.758, 0.204, -15.914], [-7.982, 0.764, -15.903], [-2.019, 7.116, -15.878], [-7.536, 5.004, -14.477], [-5.79, 5.336, -14.53], [-3.186, 2.218, -14.481], [-5.078, -3.366, -14.476], [-3.722, 0.54, -14.46], [-2.031, 0.878, -14.47], [-7.8, -0.24, -14.457], [-1.828, 6.052, -14.453], [-8.924, 1.067, -14.402], [-8.12, -3.146, -14.124], [-6.067, 2.349, -14.09], [-4.307, 7.723, -14.073], [-8.419, 3.906, -13.713], [-5.36, -1.966, -13.648], [-4.806, -0.404, -13.636], [-6.44, -0.701, -13.642], [-4.578, 4.921, -13.413], [-3.528, 3.482, -13.397], [-2.803, 5.131, -13.376], [-8.767, 2.389, -13.334], [-0.759, 0.402, -13.022], [-5.708, -1.094, -11.647], [-5.542, 5.435, -11.56], [-3.815, 2.441, -11.515], [-2.022, 5.476, -11.475], [-7.873, 2.167, -11.408], [-7.732, -4.607, -11.26], [-1.854, -0.959, -11.205], [-5.635, -3.409, -10.889], [-3.856, 0.165, -10.742], [-7.731, -0.096, -10.754], [-5.826, 3.302, -10.626], [-3.807, 6.684, -10.545], [-1.928, 3.34, -10.489], [-9.562, 3.288, -10.243], [-5.739, -3.338, -8.413], [-7.684, -0.046, -8.34], [-3.878, 0.036, -8.334], [-5.794, 3.298, -8.265], [-3.855, 6.697, -8.211], [-1.896, 3.332, -8.169], [-9.591, 3.325, -7.982], [-3.87, -2.188, -7.499], [-7.638, -2.238, -7.482], [-5.793, 1.089, -7.474], [-3.862, 4.44, -7.478], [-7.645, 4.486, -7.446], [-1.888, 7.717, -7.435], [-1.964, 1.106, -7.435], [-7.693, -2.221, -5.104], [-1.923, 7.773, -5.104], [-5.77, 1.11, -5.104], [-7.693, 4.442, -5.104], [-1.923, 1.11, -5.104], [-3.846, 4.442, -5.104], [-3.846, -2.221, -5.104], [-5.77, -1.11, -4.318], [-7.693, 2.221, -4.318], [-3.846, 2.221, -4.318], [-5.77, 5.552, -4.318], [-7.693, -4.442, -4.318], [-1.923, 5.552, -4.318], [-1.923, -1.11, -4.318], [-5.77, -1.11, -1.963], [-7.693, 2.221, -1.963], [-3.846, 2.221, -1.963], [-5.77, 5.552, -1.963], [-7.693, -4.442, -1.963], [-1.923, 5.552, -1.963], [-1.923, -1.11, -1.963], [-3.846, 0.0, -1.178], [-5.77, 3.331, -1.178], [-1.923, 3.331, -1.178], [-3.846, 6.662, -1.178], [-5.77, -3.331, -1.178], [-7.693, 0.0, -1.178], [-1.923, 9.993, -1.178], [-3.846, 0.0, 1.178], [-5.77, 3.331, 1.178], [-1.923, 3.331, 1.178], [-3.846, 6.662, 1.178], [-5.77, -3.331, 1.178], [-7.693, 0.0, 1.178], [-1.923, 9.993, 1.178], [-1.923, 1.11, 1.963], [-3.846, 4.442, 1.963], [-7.693, -2.221, 1.963], [-1.923, 7.773, 1.963], [-3.846, -2.221, 1.963], [-5.77, 1.11, 1.963], [-7.693, 4.442, 1.963], [-1.923, 1.11, 4.318], [-3.846, 4.442, 4.318], [-7.693, -2.221, 4.318], [-1.923, 7.773, 4.318], [-3.846, -2.221, 4.318], [-5.77, 1.11, 4.318], [-7.693, 4.442, 4.318], [-7.693, -4.442, 5.104], [-1.923, 5.552, 5.104], [-5.77, -1.11, 5.104], [-7.693, 2.221, 5.104], [-1.923, -1.11, 5.104], [-3.846, 2.221, 5.104], [-5.77, 5.552, 5.104], [-1.866, 5.548, 7.437], [-5.79, 5.511, 7.437], [-1.946, -1.056, 7.438], [-7.707, -4.459, 7.47], [-7.69, 2.18, 7.479], [-3.892, 2.203, 7.492], [-5.765, -1.066, 7.499], [-3.829, 6.676, 7.985], [-5.766, -3.311, 8.157], [-1.966, 3.331, 8.203], [-9.604, 3.289, 8.239], [-5.812, 3.313, 8.331], [-3.835, 0.005, 8.394], [-7.693, -0.009, 8.403], [-3.804, 6.677, 10.248], [-5.774, -3.341, 10.468], [-1.936, 3.36, 10.536], [-1.922, 9.927, 10.59], [-5.877, 3.379, 10.74], [-7.745, -0.07, 10.863], [-3.713, 0.016, 10.855], [-3.912, 4.572, 11.232], [-3.742, -2.386, 11.282], [-7.688, -2.388, 11.466], [-7.842, 4.549, 11.469], [-1.714, 1.217, 11.504], [-2.125, 7.678, 11.54], [-5.741, 1.116, 11.62], [-4.466, 6.174, 12.992], [-7.758, -3.326, 13.351], [-0.69, 1.668, 13.356], [-6.624, -4.741, 13.354], [-2.922, 7.312, 13.556], [-4.696, 0.772, 13.587], [-5.71, 2.115, 13.608], [-6.354, 0.579, 13.621], [-2.997, 3.183, 14.011], [-5.245, -2.14, 14.043], [-8.669, 2.462, 14.078], [-3.283, 0.201, 14.308], [-8.111, -1.971, 14.358], [-7.527, -0.316, 14.375], [-1.591, 0.668, 14.385], [-6.036, 3.563, 14.384], [-1.944, -1.086, 14.394], [-5.535, 5.227, 14.399], [-1.587, 6.223, 14.418], [-7.258, 4.859, 14.419], [-3.118, -0.729, 15.785], [-1.375, 5.022, 15.791], [-2.605, 0.965, 15.809], [-7.32, -1.328, 15.834], [-5.291, 4.226, 15.839], [-6.47, 5.538, 15.849], [-1.41, -0.295, 15.877], [-7.001, 3.865, 15.871], [-8.418, 0.003, 15.881], [-7.58, -4.361, 16.224], [-3.697, 6.726, 16.348], [-5.636, 1.175, 16.375], [-5.995, -1.798, 16.797], [-4.031, 3.721, 16.799], [-2.067, 9.311, 16.858], [-4.22, -1.508, 16.787], [-2.32, 4.06, 16.784], [-8.024, 2.977, 16.856], [-4.835, -3.142, 16.813], [-2.894, 2.348, 16.78], [-8.621, 1.319, 16.86], [-4.053, -2.476, 18.247], [-2.102, 3.051, 18.216], [-7.863, 1.972, 18.299], [-5.783, -2.801, 18.24], [-3.839, 2.717, 18.242], [-1.894, 8.305, 18.282], [-5.183, -1.136, 18.238], [-3.261, 4.378, 18.24], [-9.003, 3.311, 18.281], [-2.425, 0.074, 18.721], [-8.193, -1.035, 18.722], [-6.269, 4.502, 18.727], [-0.823, 2.625, 19.197], [-6.587, 1.515, 19.248], [-4.678, 7.064, 19.206], [-6.799, -3.688, 19.21], [-4.859, 1.844, 19.233], [-2.943, 7.4, 19.216], [-7.358, -5.353, 19.219], [-5.438, 0.183, 19.228], [-3.521, 5.728, 19.205], [-6.598, -4.681, 20.649], [-4.676, 0.841, 20.671], [-2.759, 6.398, 20.652], [-0.638, 1.631, 20.644], [-6.4, 0.511, 20.67], [-4.479, 6.065, 20.647], [-7.765, -3.365, 20.645], [-5.815, 2.178, 20.677], [-3.908, 7.728, 20.653], [-4.992, -2.138, 21.146], [-3.072, 3.377, 21.151], [-8.835, 2.303, 21.151], [-3.394, 0.396, 21.624], [-1.476, 5.95, 21.617], [-7.227, 4.864, 21.608], [-1.665, 0.741, 21.611], [-7.435, -0.378, 21.624], [-5.504, 5.183, 21.62], [-2.239, -0.928, 21.618], [-8.027, -2.038, 21.616], [-6.08, 3.517, 21.628], [-1.471, -0.259, 23.055], [-7.24, -1.386, 23.048], [-5.322, 4.192, 23.071], [-3.199, -0.592, 23.065], [-1.291, 4.958, 23.069], [-7.055, 3.863, 23.042], [-2.631, 1.086, 23.048], [-8.394, -0.043, 23.053], [-6.466, 5.516, 23.061]]}}, {"contact_face": "(111)", "contact_strains_percent": [0.1, 0.1], "area_angstrom2": 89.7, "formula": "B108La18Si112", "electron_barrier_eV": 0.57, "hole_barrier_eV": 0.55, "interface_energy_J_per_m2": 1.79, "rough_electron_barriers_at_the_semiconductors_upper_and_lower_faces_from_the_field_in_its_middle_eV": [0.47, 0.66], "k_mesh": [4, 4, 1], "largest_force_eV_per_angstrom": 0.092, "relaxation_settled": true, "thickest_mixed_layer_angstrom": 0.0, "contact_atoms": 126, "contact_atoms_over_3.6_angstrom_from_the_semiconductors": 85, "structure_from_the_learned_potential": {"lattice_angstrom": [[-1.923, 9.993, 0.0], [-7.693, -6.662, 0.0], [-1.833, -3.779, 39.889]], "species": ["La", "La", "La", "B", "B", "B", "B", "B", "B", "B", "B", "B", "B", "B", "B", "B", "B", "B", "B", "B", "B", "La", "La", "La", "B", "B", "B", "B", "B", "B", "B", "B", "B", "Si", "Si", "Si", "Si", "Si", "Si", "Si", "Si", "Si", "Si", "Si", "Si", "Si", "Si", "Si", "Si", "Si", "Si", "Si", "Si", "Si", "Si", "Si", "Si", "Si", "Si", "Si", "Si", "Si", "Si", "Si", "Si", "Si", "Si", "Si", "Si", "Si", "Si", "Si", "Si", "Si", "Si", "Si", "Si", "Si", "Si", "Si", "Si", "Si", "Si", "Si", "Si", "Si", "Si", "Si", "Si", "Si", "Si", "Si", "Si", "Si", "Si", "Si", "Si", "Si", "Si", "Si", "Si", "Si", "Si", "Si", "Si", "Si", "Si", "Si", "Si", "Si", "Si", "Si", "Si", "Si", "Si", "Si", "Si", "Si", "Si", "Si", "Si", "Si", "Si", "Si", "Si", "Si", "Si", "Si", "Si", "Si", "Si", "Si", "Si", "Si", "Si", "Si", "Si", "Si", "Si", "Si", "Si", "Si", "Si", "Si", "Si", "B", "B", "B", "B", "B", "B", "B", "B", "B", "La", "La", "La", "B", "B", "B", "B", "B", "B", "B", "B", "B", "B", "B", "B", "B", "B", "B", "B", "B", "B", "La", "La", "La", "B", "B", "B", "B", "B", "B", "B", "B", "B", "B", "B", "B", "B", "B", "B", "B", "B", "B", "La", "La", "La", "B", "B", "B", "B", "B", "B", "B", "B", "B", "B", "B", "B", "B", "B", "B", "B", "B", "B", "La", "La", "La", "B", "B", "B", "B", "B", "B", "B", "B", "B", "B", "B", "B", "B", "B", "B", "B", "B", "B"], "cartesian_positions_angstrom": [[-2.026, 5.975, -16.385], [-7.804, 4.907, -16.241], [-3.956, 0.423, -16.108], [-3.427, 8.712, -15.885], [-6.73, -0.77, -15.871], [-7.318, -2.404, -15.867], [-9.404, 2.394, -15.868], [-5.587, -2.107, -15.849], [-0.943, 0.376, -15.84], [-3.684, 3.432, -15.832], [-4.817, 4.754, -15.824], [-5.402, 3.099, -15.818], [-2.479, 8.379, -14.432], [-1.719, -0.322, -14.409], [-5.768, -1.092, -14.409], [-6.384, -2.732, -14.396], [-7.484, -1.42, -14.395], [-9.595, 3.346, -14.37], [-5.608, 4.104, -14.364], [-4.428, 2.732, -14.352], [-3.892, 4.402, -14.35], [-1.485, 2.692, -14.018], [-7.165, 1.521, -14.016], [-5.208, 7.153, -13.966], [-2.24, 6.942, -13.748], [-2.793, 5.411, -13.639], [-1.162, 5.715, -13.591], [-6.209, -4.129, -13.554], [-8.541, 4.295, -13.446], [-6.824, 4.734, -13.348], [-2.985, -0.045, -13.314], [-4.77, -0.281, -13.298], [-4.116, 1.377, -13.28], [-1.873, 5.509, -11.574], [-7.424, -4.484, -11.512], [-2.109, -0.87, -11.521], [-5.932, 5.392, -11.49], [-5.558, -0.942, -11.462], [-3.886, 2.09, -11.399], [-7.696, 2.205, -11.196], [-3.89, 6.686, -10.872], [-1.869, 3.242, -10.775], [-7.625, -0.056, -10.647], [-1.959, 9.981, -10.647], [-5.672, -3.202, -10.626], [-5.74, 3.28, -10.513], [-3.835, 0.049, -10.275], [-3.861, 6.674, -8.405], [-1.892, 3.317, -8.35], [-7.697, -0.033, -8.278], [-0.019, 0.007, -8.274], [-5.76, -3.307, -8.264], [-5.742, 3.338, -8.191], [-3.843, 0.003, -8.019], [-1.938, 7.762, -7.511], [-3.805, 4.466, -7.503], [-7.696, 4.45, -7.479], [-7.69, -2.236, -7.469], [-3.825, -2.256, -7.444], [-1.898, 1.137, -7.433], [-5.806, 1.113, -7.429], [-7.693, -2.221, -5.104], [-1.923, 7.773, -5.104], [-5.77, 1.11, -5.104], [-7.693, 4.442, -5.104], [-1.923, 1.11, -5.104], [-3.846, 4.442, -5.104], [-3.846, -2.221, -5.104], [-5.77, -1.11, -4.318], [-7.693, 2.221, -4.318], [-3.846, 2.221, -4.318], [-5.77, 5.552, -4.318], [-7.693, -4.442, -4.318], [-1.923, 5.552, -4.318], [-1.923, -1.11, -4.318], [-5.77, -1.11, -1.963], [-7.693, 2.221, -1.963], [-3.846, 2.221, -1.963], [-5.77, 5.552, -1.963], [-7.693, -4.442, -1.963], [-1.923, 5.552, -1.963], [-1.923, -1.11, -1.963], [-3.846, 0.0, -1.178], [-5.77, 3.331, -1.178], [-1.923, 3.331, -1.178], [-3.846, 6.662, -1.178], [-5.77, -3.331, -1.178], [-7.693, 0.0, -1.178], [-1.923, 9.993, -1.178], [-3.846, 0.0, 1.178], [-5.77, 3.331, 1.178], [-1.923, 3.331, 1.178], [-3.846, 6.662, 1.178], [-5.77, -3.331, 1.178], [-7.693, 0.0, 1.178], [-1.923, 9.993, 1.178], [-1.923, 1.11, 1.963], [-3.846, 4.442, 1.963], [-7.693, -2.221, 1.963], [-1.923, 7.773, 1.963], [-3.846, -2.221, 1.963], [-5.77, 1.11, 1.963], [-7.693, 4.442, 1.963], [-1.923, 1.11, 4.318], [-3.846, 4.442, 4.318], [-7.693, -2.221, 4.318], [-1.923, 7.773, 4.318], [-3.846, -2.221, 4.318], [-5.77, 1.11, 4.318], [-7.693, 4.442, 4.318], [-7.693, -4.442, 5.104], [-1.923, 5.552, 5.104], [-5.77, -1.11, 5.104], [-7.693, 2.221, 5.104], [-1.923, -1.11, 5.104], [-3.846, 2.221, 5.104], [-5.77, 5.552, 5.104], [-5.795, -1.08, 7.429], [-7.72, -4.477, 7.43], [-5.734, 5.552, 7.432], [-3.854, 2.22, 7.471], [-7.72, 2.219, 7.5], [-1.918, 5.57, 7.501], [-1.92, -1.131, 7.501], [-5.777, -3.334, 8.002], [-1.91, 3.333, 8.222], [-5.791, 3.347, 8.224], [-3.862, -0.021, 8.224], [-7.683, 0.006, 8.356], [-0.02, 0.005, 8.357], [-3.851, 6.645, 8.364], [-5.781, -3.336, 10.254], [-1.827, 3.305, 10.565], [-3.933, -0.087, 10.568], [-5.815, 3.438, 10.57], [-7.639, -0.026, 10.779], [-0.022, 0.058, 10.782], [-3.901, 6.622, 10.793], [-2.162, 1.135, 11.424], [-5.64, 1.293, 11.433], [-3.769, 4.225, 11.434], [-7.524, -2.372, 11.442], [-7.672, 4.67, 11.447], [-4.083, -2.308, 11.449], [-1.921, 7.772, 11.557], [-6.775, -2.966, 13.273], [-5.628, -4.356, 13.273], [-4.997, -2.668, 13.274], [-3.4, 1.329, 13.303], [-3.34, 3.084, 13.307], [-4.895, 2.26, 13.306], [-8.938, 1.733, 13.629], [-1.787, 6.846, 13.637], [-2.852, 8.086, 13.65], [-4.563, 5.692, 13.974], [-6.55, -0.112, 13.971], [-0.532, 1.075, 13.977], [-3.371, -0.045, 14.322], [-6.101, 2.914, 14.324], [-2.171, 3.798, 14.327], [-1.515, 5.393, 14.338], [-7.812, 2.686, 14.343], [-7.229, 4.326, 14.338], [-8.075, -2.592, 14.34], [-4.032, -1.727, 14.343], [-2.319, -1.409, 14.347], [-4.208, -0.706, 15.771], [-6.261, 3.971, 15.772], [-1.176, 3.412, 15.773], [-2.29, 4.77, 15.807], [-6.88, 2.329, 15.809], [-2.477, -0.421, 15.81], [-7.989, 3.665, 15.813], [-8.271, -1.601, 15.813], [-3.079, -2.049, 15.817], [-5.799, -3.333, 16.079], [-3.873, 2.22, 16.166], [-1.945, 7.769, 16.356], [-6.658, 0.988, 16.789], [-0.87, 2.096, 16.776], [-4.737, 6.583, 16.794], [-7.227, -0.691, 16.794], [-1.425, 0.442, 16.788], [-5.274, 4.899, 16.774], [-5.5, -0.315, 16.776], [-7.376, -5.876, 16.793], [-3.563, 5.25, 16.787], [-7.408, 0.323, 18.231], [-1.626, 1.444, 18.216], [-5.49, 5.888, 18.216], [-6.247, -0.999, 18.218], [-0.47, 0.126, 18.23], [-4.329, 4.574, 18.215], [-5.69, 0.664, 18.218], [-7.597, -4.874, 18.216], [-3.766, 6.233, 18.229], [-3.244, -1.11, 18.7], [-7.069, 3.334, 18.7], [-1.304, 4.426, 18.7], [-2.143, 8.78, 19.218], [-4.074, 3.222, 19.184], [-5.988, -2.338, 19.2], [-2.732, 7.125, 19.217], [-4.652, 1.568, 19.185], [-6.568, -3.985, 19.2], [-8.695, 0.782, 19.217], [-2.928, 1.894, 19.185], [-4.851, -3.663, 19.202], [-2.915, 8.119, 20.652], [-4.841, 2.561, 20.623], [-6.756, -2.996, 20.64], [-1.77, 6.79, 20.647], [-3.696, 1.232, 20.619], [-5.616, -4.323, 20.644], [-8.884, 1.777, 20.654], [-3.117, 2.892, 20.62], [-5.04, -2.673, 20.647], [-6.443, -0.02, 21.158], [-0.656, 1.114, 21.15], [-4.518, 5.559, 21.15], [-3.448, -0.109, 21.608], [-7.28, 4.327, 21.627], [-1.504, 5.445, 21.612], [-4.012, -1.771, 21.626], [-7.846, 2.667, 21.633], [-2.084, 3.79, 21.603], [-2.29, -1.425, 21.623], [-6.127, 3.0, 21.62], [-8.048, -2.543, 21.612], [-4.223, -0.77, 23.054], [-8.037, 3.664, 23.066], [-2.27, 4.793, 23.042], [-3.05, -2.077, 23.063], [-6.884, 2.332, 23.074], [-1.126, 3.449, 23.035], [-2.489, -0.42, 23.05], [-6.303, 4.009, 23.052], [-8.244, -1.557, 23.051]]}, "structure_relaxed_in_r2scan": {"lattice_angstrom": [[-1.923, 9.993, 0.0], [-7.693, -6.662, 0.0], [-1.83, -3.806, 39.857]], "species": ["La", "La", "La", "B", "B", "B", "B", "B", "B", "B", "B", "B", "B", "B", "B", "B", "B", "B", "B", "B", "B", "La", "La", "La", "B", "B", "B", "B", "B", "B", "B", "B", "B", "Si", "Si", "Si", "Si", "Si", "Si", "Si", "Si", "Si", "Si", "Si", "Si", "Si", "Si", "Si", "Si", "Si", "Si", "Si", "Si", "Si", "Si", "Si", "Si", "Si", "Si", "Si", "Si", "Si", "Si", "Si", "Si", "Si", "Si", "Si", "Si", "Si", "Si", "Si", "Si", "Si", "Si", "Si", "Si", "Si", "Si", "Si", "Si", "Si", "Si", "Si", "Si", "Si", "Si", "Si", "Si", "Si", "Si", "Si", "Si", "Si", "Si", "Si", "Si", "Si", "Si", "Si", "Si", "Si", "Si", "Si", "Si", "Si", "Si", "Si", "Si", "Si", "Si", "Si", "Si", "Si", "Si", "Si", "Si", "Si", "Si", "Si", "Si", "Si", "Si", "Si", "Si", "Si", "Si", "Si", "Si", "Si", "Si", "Si", "Si", "Si", "Si", "Si", "Si", "Si", "Si", "Si", "Si", "Si", "Si", "Si", "Si", "B", "B", "B", "B", "B", "B", "B", "B", "B", "La", "La", "La", "B", "B", "B", "B", "B", "B", "B", "B", "B", "B", "B", "B", "B", "B", "B", "B", "B", "B", "La", "La", "La", "B", "B", "B", "B", "B", "B", "B", "B", "B", "B", "B", "B", "B", "B", "B", "B", "B", "B", "La", "La", "La", "B", "B", "B", "B", "B", "B", "B", "B", "B", "B", "B", "B", "B", "B", "B", "B", "B", "B", "La", "La", "La", "B", "B", "B", "B", "B", "B", "B", "B", "B", "B", "B", "B", "B", "B", "B", "B", "B", "B"], "cartesian_positions_angstrom": [[-2.039, 6.0, -16.389], [-7.803, 4.921, -16.267], [-3.949, 0.458, -16.125], [-3.422, 8.711, -15.871], [-6.732, -0.738, -15.872], [-7.32, -2.38, -15.874], [-9.39, 2.414, -15.855], [-5.583, -2.085, -15.853], [-0.942, 0.389, -15.838], [-3.666, 3.448, -15.836], [-4.792, 4.781, -15.82], [-5.389, 3.113, -15.813], [-2.469, 8.38, -14.438], [-1.719, -0.32, -14.413], [-5.762, -1.06, -14.432], [-6.383, -2.712, -14.412], [-7.486, -1.403, -14.402], [-9.586, 3.359, -14.359], [-5.59, 4.128, -14.368], [-4.402, 2.748, -14.36], [-3.867, 4.419, -14.352], [-1.454, 2.714, -14.014], [-7.124, 1.537, -13.984], [-5.243, 7.154, -13.975], [-2.232, 6.967, -13.68], [-2.782, 5.421, -13.601], [-1.146, 5.742, -13.563], [-6.148, -4.111, -13.605], [-8.546, 4.328, -13.44], [-6.811, 4.759, -13.361], [-2.989, -0.045, -13.334], [-4.753, -0.27, -13.325], [-4.09, 1.388, -13.301], [-1.884, 5.498, -11.527], [-7.434, -4.524, -11.465], [-2.11, -0.878, -11.507], [-5.917, 5.373, -11.457], [-5.558, -0.946, -11.472], [-3.888, 2.08, -11.399], [-7.746, 2.196, -11.194], [-3.901, 6.679, -10.855], [-1.877, 3.229, -10.754], [-7.623, -0.063, -10.657], [-1.984, 9.959, -10.59], [-5.673, -3.211, -10.63], [-5.758, 3.247, -10.516], [-3.842, 0.039, -10.28], [-3.868, 6.666, -8.392], [-1.898, 3.308, -8.332], [-7.701, -0.043, -8.282], [-0.029, -0.003, -8.241], [-5.765, -3.309, -8.264], [-5.753, 3.33, -8.194], [-3.853, 0.0, -8.022], [-1.942, 7.749, -7.507], [-3.816, 4.457, -7.504], [-7.699, 4.448, -7.478], [-7.696, -2.241, -7.466], [-3.831, -2.258, -7.446], [-1.906, 1.13, -7.424], [-5.814, 1.109, -7.43], [-7.693, -2.221, -5.104], [-1.923, 7.773, -5.104], [-5.77, 1.11, -5.104], [-7.693, 4.442, -5.104], [-1.923, 1.11, -5.104], [-3.846, 4.442, -5.104], [-3.846, -2.221, -5.104], [-5.77, -1.11, -4.318], [-7.693, 2.221, -4.318], [-3.846, 2.221, -4.318], [-5.77, 5.552, -4.318], [-7.693, -4.442, -4.318], [-1.923, 5.552, -4.318], [-1.923, -1.11, -4.318], [-5.77, -1.11, -1.963], [-7.693, 2.221, -1.963], [-3.846, 2.221, -1.963], [-5.77, 5.552, -1.963], [-7.693, -4.442, -1.963], [-1.923, 5.552, -1.963], [-1.923, -1.11, -1.963], [-3.846, 0.0, -1.178], [-5.77, 3.331, -1.178], [-1.923, 3.331, -1.178], [-3.846, 6.662, -1.178], [-5.77, -3.331, -1.178], [-7.693, 0.0, -1.178], [-1.923, 9.993, -1.178], [-3.846, 0.0, 1.178], [-5.77, 3.331, 1.178], [-1.923, 3.331, 1.178], [-3.846, 6.662, 1.178], [-5.77, -3.331, 1.178], [-7.693, 0.0, 1.178], [-1.923, 9.993, 1.178], [-1.923, 1.11, 1.963], [-3.846, 4.442, 1.963], [-7.693, -2.221, 1.963], [-1.923, 7.773, 1.963], [-3.846, -2.221, 1.963], [-5.77, 1.11, 1.963], [-7.693, 4.442, 1.963], [-1.923, 1.11, 4.318], [-3.846, 4.442, 4.318], [-7.693, -2.221, 4.318], [-1.923, 7.773, 4.318], [-3.846, -2.221, 4.318], [-5.77, 1.11, 4.318], [-7.693, 4.442, 4.318], [-7.693, -4.442, 5.104], [-1.923, 5.552, 5.104], [-5.77, -1.11, 5.104], [-7.693, 2.221, 5.104], [-1.923, -1.11, 5.104], [-3.846, 2.221, 5.104], [-5.77, 5.552, 5.104], [-5.799, -1.074, 7.427], [-7.717, -4.473, 7.426], [-5.739, 5.557, 7.427], [-3.854, 2.224, 7.469], [-7.723, 2.225, 7.502], [-1.922, 5.575, 7.504], [-1.92, -1.125, 7.501], [-5.777, -3.327, 8.012], [-1.905, 3.334, 8.216], [-5.79, 3.356, 8.217], [-3.867, -0.019, 8.218], [-7.683, 0.011, 8.353], [-0.023, 0.016, 8.353], [-3.859, 6.649, 8.356], [-5.785, -3.323, 10.265], [-1.81, 3.298, 10.555], [-3.958, -0.082, 10.558], [-5.81, 3.47, 10.557], [-7.65, -0.011, 10.784], [-0.025, 0.066, 10.782], [-3.905, 6.634, 10.785], [-2.177, 1.122, 11.407], [-5.656, 1.327, 11.409], [-3.74, 4.243, 11.403], [-7.52, -2.36, 11.455], [-7.676, 4.685, 11.455], [-4.085, -2.303, 11.46], [-1.933, 7.783, 11.546], [-6.763, -2.952, 13.304], [-5.639, -4.354, 13.305], [-4.987, -2.678, 13.305], [-3.377, 1.337, 13.366], [-3.359, 3.101, 13.361], [-4.892, 2.243, 13.37], [-8.941, 1.742, 13.623], [-1.766, 6.845, 13.63], [-2.853, 8.071, 13.628], [-4.555, 5.65, 13.999], [-6.514, -0.073, 14.006], [-0.562, 1.09, 14.007], [-3.345, -0.052, 14.354], [-6.11, 2.896, 14.361], [-2.172, 3.817, 14.353], [-1.506, 5.412, 14.375], [-7.826, 2.682, 14.374], [-7.251, 4.332, 14.372], [-8.057, -2.575, 14.367], [-4.017, -1.754, 14.372], [-2.301, -1.426, 14.376], [-4.202, -0.725, 15.791], [-6.266, 3.98, 15.789], [-1.16, 3.413, 15.79], [-2.276, 4.782, 15.83], [-6.902, 2.323, 15.833], [-2.457, -0.444, 15.831], [-8.005, 3.666, 15.839], [-8.254, -1.587, 15.833], [-3.064, -2.074, 15.836], [-5.803, -3.336, 16.102], [-3.876, 2.215, 16.172], [-1.941, 7.776, 16.38], [-6.653, 0.985, 16.796], [-0.87, 2.1, 16.782], [-4.729, 6.571, 16.804], [-7.218, -0.689, 16.804], [-1.42, 0.438, 16.795], [-5.274, 4.89, 16.782], [-5.485, -0.322, 16.787], [-7.377, -5.88, 16.808], [-3.558, 5.244, 16.797], [-7.398, 0.321, 18.245], [-1.623, 1.443, 18.229], [-5.484, 5.88, 18.229], [-6.24, -1.008, 18.226], [-0.474, 0.118, 18.243], [-4.326, 4.562, 18.224], [-5.678, 0.662, 18.226], [-7.593, -4.873, 18.225], [-3.756, 6.226, 18.239], [-3.222, -1.106, 18.708], [-7.077, 3.316, 18.708], [-1.304, 4.439, 18.697], [-2.141, 8.778, 19.21], [-4.07, 3.22, 19.176], [-5.981, -2.34, 19.192], [-2.726, 7.113, 19.209], [-4.646, 1.56, 19.177], [-6.565, -3.992, 19.192], [-8.683, 0.776, 19.209], [-2.918, 1.891, 19.179], [-4.844, -3.672, 19.195], [-2.912, 8.109, 20.646], [-4.838, 2.557, 20.618], [-6.754, -3.001, 20.633], [-1.758, 6.78, 20.64], [-3.686, 1.225, 20.616], [-5.61, -4.334, 20.639], [-8.874, 1.775, 20.648], [-3.108, 2.89, 20.617], [-5.033, -2.679, 20.641], [-6.435, -0.004, 21.129], [-0.672, 1.096, 21.122], [-4.514, 5.555, 21.129], [-3.437, -0.112, 21.585], [-7.27, 4.326, 21.608], [-1.492, 5.446, 21.593], [-4.007, -1.785, 21.604], [-7.842, 2.656, 21.613], [-2.08, 3.787, 21.583], [-2.283, -1.436, 21.596], [-6.12, 2.994, 21.597], [-8.041, -2.549, 21.588], [-4.215, -0.778, 23.026], [-8.037, 3.656, 23.043], [-2.26, 4.789, 23.025], [-3.041, -2.094, 23.043], [-6.874, 2.322, 23.055], [-1.12, 3.448, 23.015], [-2.478, -0.433, 23.028], [-6.294, 3.997, 23.035], [-8.229, -1.56, 23.031]]}}], "run_times": ["structure search with the learned potential PET-MAD, 2 runs (237 to 238 atoms): 849 to 2,066 s each on 16 vCPUs (AMD EPYC, Intel Xeon).", "r²SCAN relaxation in our DFT code, 2 runs (237 to 238 atoms): 176 to 197 s each on 16 vCPUs (AMD EPYC).", "r²SCAN single point in our DFT code (237 atoms): 1,269 s on 16 vCPUs (AMD EPYC).", "r²SCAN single point in our DFT code (238 atoms): 476 s on 16 vCPUs (Intel Xeon)."]}